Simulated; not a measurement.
{"formula": "Sc3Ni", "space_group": "Pnma", "property": "electric field gradients and quadrupole couplings", "method": {"name": "r²SCAN", "program": "our DFT code", "known_error": "In our tests on 74 crystals, 83 quadrupole couplings of various elements lay typically 10% from the measured ones, and within 25% four times in five, though small ones can be far off."}, "notes": ["The gradients are for atoms at rest. Vzz is the tensor's principal value of largest size. A coupling is the size of eQVzz/h, for the isotope's tabulated quadrupole moment Q (Stone, IAEA, INDC(NDS)-0833, 2021). A site's number counts its element's sites in the structure's order.", "The gradient at Ni is less sure than the known error says. In our repeats of gradients over 0.3 × 10²¹ V/m² that passed our other checks, our DFT code's and VASP's sizes differed by over a quarter at 17 of 48 sites of Ni and 12 of 44 of Ir, against 4% of all others."], "caution": "Some of these results are doubtful; see the notes after them.", "values": {"sites": {"Sc1": {"Vzz_1e21_V_per_m2": -2.14, "asymmetry": 0.0, "Vzz_axis": "at 33° to its shortest bond (to Ni)", "isotope": "45Sc", "quadrupole_coupling_size_MHz": 11.4, "highest_NQR_line_MHz": 2.44}, "Sc2": {"Vzz_1e21_V_per_m2": -2.81, "asymmetry": 0.53, "Vzz_axis": "at 86° to its shortest bond (to Ni)", "isotope": "45Sc", "quadrupole_coupling_size_MHz": 14.9, "highest_NQR_line_MHz": 3.11}, "Ni": {"Vzz_1e21_V_per_m2": 6.04, "asymmetry": 0.61, "isotope": "61Ni", "quadrupole_coupling_size_MHz": 23.7, "highest_NQR_line_MHz": 12.6}}}, "structure": {"cell": {"a": 6.279, "b": 8.861, "c": 5.899}, "sites": [["Sc", "4c", 0.0326, 0.25, 0.122], ["Sc", "8d", 0.183, 0.0614, 0.6881], ["Ni", "4c", 0.4069, 0.25, 0.9626]], "relaxed_in": "r²SCAN", "starting_structure": "a calculated one from the Alexandria database"}, "ground_state": {"method": "r²SCAN", "program": "our DFT code", "energy_above_hull_meV_per_atom": 0, "magnetic_order": "none"}, "notes_on_the_results": {"notes": ["At Ni, a coarser mesh of k-points may change the gradient by up to a quarter, or by 0.04 × 10²¹ V/m² where it is small."]}, "run_times": {"this_property": ["Our DFT code, r²SCAN single point with electric field gradients, 2 runs (16 atoms): 17 s (280 k-points) and 30 s (560 k-points) on 16 vCPUs (AMD EPYC)."]}}